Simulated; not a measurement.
{"formula": "NiPt4Cu3", "space_group": "I4/mmm", "property": "magnetic moments under pressure", "method": {"name": "r²SCAN, from cells of slightly less and more volume with the shape and atoms relaxed, at 0 K", "program": "dft", "known_error": "In our tests of r²SCAN on three strongly magnetic metals, the net moment's fall with pressure was within 12% of the measured one in two of them, but three times too small in YFe₂, and in 29 crystals whose d ln m/d ln V was 1 or more, another meta-GGA found no magnetic order in half, and typically differed by a factor of two in the rest."}, "notes": ["The values leave out spin–orbit coupling.", "The remaining notes are on the crystal's structure and ground state.", "r²SCAN can give a metal moments that are too large, or that the real one lacks, and can choose the wrong order."], "structure": {"cell": {"a": 3.879, "c": 14.231}, "sites": [["Ni", "2a", 0, 0, 0], ["Pt", "8g", 0, 0.5, 0.1236], ["Cu", "2b", 0, 0, 0.5], ["Cu", "4e", 0, 0, 0.2498]], "relaxed_in": "r²SCAN", "starting_structure": "a calculated one from the Alexandria database"}, "values": {"log_moment_slope_with_log_volume": 0.57, "hydrostatic_bulk_modulus_GPa": 218}, "ground_state": {"method": "r²SCAN", "program": "dft", "energy_above_hull_meV_per_atom": 20, "magnetic_order": "antiferromagnetic"}, "notes_on_the_results": {"notes": ["With 2% less and more volume (steps of 0.02 in ln V), and the shape and atoms relaxed, in the same magnetic order, the pressure changes by +4.59 and −4.13 GPa, which is a bulk modulus of 218 GPa. Each 1% of volume changes a by 0.26% and c by 0.48%.", "The integral of the spin density's size, which is 0.24 μB per atom, changes by −1.17% when squeezed and by +1.11% when stretched, so d ln m/d ln V is 0.57."]}, "run_times": {"this_property": ["r²SCAN relaxation in a fixed cell, 7 runs (32 atoms, 200 k-points, spin-polarised): from 44 s (1 step) to 2.8 min (3 steps) on 16 vCPUs, summing to 9.7 min."]}}